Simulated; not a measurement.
{"formula": "V2O3(SeO3)2", "space_group": "P2_1/c", "property": "point defect", "of": {"defect": "Ti on V's site", "site": ["V", "4e", 0.388, 0.1286, 0.6313]}, "method": {"name": "HSE06 supercell at one k-point, with the atoms held where r²SCAN+rVV10 left them after a search in PBEsol, and corrected for its size", "program": "VASP 6.6.1, with our DFT code for the band gap and the permittivities, and pydefect 0.10.1 for the correction", "known_error": "Only two deep acceptors' levels were checked, which were 0.06 and 0.13 eV deeper than measured; it binds localised holes less deeply than our study in r²SCAN, by up to 2 eV in the widest gaps."}, "notes": ["Charges from +3 to −1 were calculated, in a supercell of 104 atoms whose images lie 9.9 Å apart. There, at one mean-value k-point, away from Γ, VASP relaxed 18 defect structures with PBEsol, and then, with r²SCAN+rVV10, the best at each charge that the defect held. A relaxation stops, often at its first step in the second functional, once it is predicted to gain under 4 meV more in the first or 8 meV in the second, and that gain is counted. One that runs out of steps may have up to 50 meV left. The size correction (after Kumagai and Oba) uses a static permittivity of 5 to 26 by axis. Of two sites it is on the one that is lowest at a charge of −1, by 0.20 eV in PBEsol. Its other charges were started only there, and on another site its levels may differ.", "Where Ti has a partly filled d or f shell, its levels are less sure, since its structures and spins come from semilocal functionals, and a hybrid too can misplace such a shell.", "Only the nearest neighbours are listed, so longer bonds may be left out.", "In such a compound of V, HSE06's gap may be too wide as well as too narrow, and the levels' depths err with it.", "The remaining notes are on the crystal's structure and ground state.", "In our tests on thirteen oxides of pentavalent V, the gap in r²SCAN was from 13% narrower than the measured one to 30% wider, and more often wider."], "caution": "Some of these results are doubtful; see the notes after them.", "values": {"host_band_gap_eV": 3.3, "stable_charges": null, "transition_levels": [{"charges": "+2/-1", "above_valence_band_eV": null, "below_conduction_band_eV": null}]}, "structure": {"cell": {"a": 7.046, "b": 7.008, "c": 13.91, "beta": 101.2}, "sites": [["V", "4e", 0.0385, 0.1688, 0.4253], ["V", "4e", 0.388, 0.1286, 0.6313], ["Se", "4e", 0.0435, 0.72, 0.3581], ["Se", "4e", 0.4016, 0.6787, 0.6266], ["O", "4e", 0.0643, 0.537, 0.8412], ["O", "4e", 0.0918, 0.6967, 0.4829], ["O", "4e", 0.1708, 0.1707, 0.8932], ["O", "4e", 0.1864, 0.0618, 0.5305], ["O", "4e", 0.2023, 0.7355, 0.1656], ["O", "4e", 0.2025, 0.1924, 0.1654], ["O", "4e", 0.4672, 0.0974, 0.766], ["O", "4e", 0.4717, 0.7281, 0.4073], ["O", "4e", 0.4924, 0.1029, 0.3867]], "relaxed_in": "r²SCAN+rVV10", "starting_structure": "a calculated one from the Materials Project"}, "ground_state": {"method": "r²SCAN+rVV10", "program": "our DFT code", "energy_above_hull_meV_per_atom": 0, "magnetic_order": "none"}, "notes_on_the_results": {"notes": ["VASP then ran HSE06 on six of the defect's structures and on the perfect cell, with the atoms held. Those are the states that were stable in r²SCAN or might become so, with any other spin that lay lowest in PBEsol but that neither of the two could hold, and the hybrid hasn't tested any other charge. The valence-band top is the perfect cell's highest level, moved by r²SCAN's step from its k-point to the true top, and the gap of 3.3 eV is HSE06's by our DFT code.", "The study in r²SCAN has these doubts. The closed shell at a charge of +1 came out unstable beside a stable open one, from whose structure it wasn't started. So a lower form or spin of it may have been missed, and its energy and levels aren't settled. By this method a hole also traps itself in the perfect crystal, by 0.55 eV, so no more than the rest of its depth binds it to the defect. The hybrid ran only on its structures, so a level beside a charge of +1 isn't settled here either.", "As the Fermi level rises through the gap, the defect's charge seems to go from +2 to −1. (+2/−1) isn't settled, and came out 1.06 eV above the valence-band top and 2.24 eV below the conduction-band bottom. It takes more than one electron at once (negative U), and there the charge +1 lies 0.25 eV higher and 0 lies 0.27 eV higher.", "Counting from the valence-band top, the study from r²SCAN+rVV10's energies, in the same gap, has (+2/0) at 0.96 eV; (0/−1) at 0.99 eV. That study's energy at a charge of 0 isn't plain r²SCAN's, whose self-interaction tends to spread a carrier. The trapped hole's energy is taken from its orbital, as calculated in the same structure without that carrier. Not all of that study's levels are settled.", "At a charge of −1, it has 5 O at 1.68 to 2.03 Å, where V had 5 O at 1.57 to 1.94 Å. At a charge of +2, with one unpaired electron and 93% of the atoms' spin on two O, it has 7 O at 1.77 to 2.16 Å, where V had 5 O at 1.57 to 1.94 Å, and lies 0.9 Å off the site, and one O atom has moved 1.5 Å off its site, and two O have formed a bond of 1.32 Å.", "At a charge of 0, HSE06 leaves a force of 2.0 eV/Å, net of any in the perfect cell, on an atom of a localised state that misses being stable by 0.27 eV, so that state might gain up to some tenths of an eV by relaxing. With self-interaction taken out, the study in r²SCAN traps a hole 0.99 eV from the valence-band top, at a charge of 0. Methods can differ by half an eV or more on such a carrier, even on one structure.", "The remaining notes are on the crystal's structure and ground state.", "Learned potentials relaxed some other structures of this formula and put them higher, and DFT didn't calculate them, so one may still be lower."]}, "run_times": {"this_property": ["Our DFT code, r²SCAN single point, 2 runs (52 atoms): 10 s (18 k-points) and 24 s (72 k-points) on 16 vCPUs (AMD EPYC).", "Our DFT code, r²SCAN single point with band energies, 3 runs (52 atoms): from 13 s (18 k-points, bands at 5 k-points) to 37 s (18 k-points, bands at 66 k-points) on 16 vCPUs (AMD EPYC), summing to 64 s.", "Our DFT code, HSE06 single point (52 atoms, 18 k-points): 4.8 min on 32 vCPUs (AMD EPYC).", "Our DFT code, r²SCAN DFPT Γ-point phonons, permittivity and Born charges with their ground state (52 atoms, 24 k-points, further k-points of its own for the field's response): 5.8 min on 16 vCPUs (AMD EPYC).", "pydefect, finite-size charge corrections, 32 runs: 2 to 6 s each on 4 vCPUs (AMD EPYC), summing to 1.7 min.", "Its runs, timed or not, include those on the perfect crystal, and the semilocal search for the defect's structures."]}}